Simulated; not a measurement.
{"formula": "NaSr2TcH6", "space_group": "Fm-3m", "property": "Bader charges", "method": {"name": "r²SCAN, with Bader's analysis of the density", "program": "our DFT code", "known_error": "In our tests on over 100 crystals, our DFT code's and VASP's mean charges of an element differed by 0.01 e in the median, and by about 0.3 e at most, in perchlorates, where our DFT code's match a calculation with all the electrons."}, "notes": ["A Bader charge is not an oxidation state: in a salt it's usually smaller, and in an alloy it also counts how the atoms share the space.", "Our own script averages the atoms' charges, and gives any maximum of the density on a bond between two like atoms of a non-metal or metalloid to those atoms.", "The remaining notes are on the crystal's structure and ground state.", "The gap in r²SCAN is typically 20 to 30% too narrow, by our tests."], "structure": {"cell": {"a": 7.836}, "sites": [["Na", "4a", 0, 0, 0], ["Sr", "8c", 0.25, 0.25, 0.25], ["Tc", "4b", 0.5, 0.5, 0.5], ["H", "24e", 0.2718, 0, 0]], "relaxed_in": "r²SCAN", "starting_structure": "a calculated one from the Open Quantum Materials Database"}, "values": {"mean_charges_e": {"Na": 0.81, "Sr": 1.45, "Tc": 0.15, "H": -0.64}, "mean_basin_volumes_Å3": {"Na": 8.2, "Sr": 18.8, "Tc": 18.7, "H": 9.3}}, "ground_state": {"method": "r²SCAN", "program": "our DFT code", "energy_above_hull_meV_per_atom": 0, "magnetic_order": "none"}, "run_times": {"this_property": ["Our DFT code, r²SCAN single point with Bader charges (10 atoms, 7×7×7 k-mesh): 7 s on 4 vCPUs (Intel Xeon)."]}}